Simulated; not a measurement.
{"material": "amorphous In₈₅Si₈Mg₇ oxide", "family": "amorphous oxide semiconductors", "design": {"base": "In", "second": "Mg", "second_percent": 7, "third": "Si", "third_percent": 8, "fourth": null, "fourth_percent": 0}, "nominal_atomic_percent": {"In": 33.93, "Mg": 2.79, "O": 60.08, "Si": 3.19}, "method": "One cell of this glass, which learned potentials quenched from the melt and DFT then relaxed. One cell's values scatter about the glass's. Springs kept the hot anions from pairing. So fast a quench leaves more disorder than a real glass has, and the composition may really crystallise or unmix. VASP then calculated the cells in r²SCAN+rVV10 at one k-point, without spin. A cell counts as relaxed if no force is over 0.15 eV/Å. A learned potential proposes how the ions follow a strain or a field, and directions in which it slides are pinned. That can leave one cell's modulus a fifth too high. The moduli are Voigt's averages, an upper bound. Neighbours are counted within 1.32 times the cation's usual distance to its three nearest anions, and their means are over the cations. The mean bond length averages each kind of bond's median. The formation energy is from the elements' crystals and molecules, whose runs had their own cutoff and k-meshes, with no correction. The electrons' responses are plain r²SCAN's. ε∞ is from our DFT code, by perturbation theory on a 3×3×3 mesh, with the cells as VASP had relaxed them. The ions' part of κ is VASP's, with Born charges from a finite field at one k-point. The spectrum is VASP's, of independent electrons on a 3×3×3 mesh, with the empty bands raised by HSE06's shift. Tauc's line is fitted where α is 30,000 to 200,000 per cm, and no gap is given where it ends well below the cells' lowest transitions. The index is at 633 nm, from our DFT code's ε∞, with that spectrum's dispersion.", "check_against_measurements": {"summary": "Against measurements on dense films and bulk glasses of oxides and oxynitrides, this method's mean error, and its root-mean-square error in a change, were: density 1% low and 5% (45 cases); Young's modulus 18% low and 21% (29 cases); index 1% high and 3% (34 cases); dielectric constant κ 3% low and 37% (76 cases); Tauc gap 13% low and 23% (31 cases, and 1 with no value). Over amorphous materials of all sorts, they were 1% high and 2% for 50 bond lengths, and 1% high and 13% for 53 coordination numbers. No formation energy or thermal conductivity was compared. Those cases had ε∞ from VASP's finite field at one k-point, so the index and κ with our DFT code's ε∞ haven't been compared with measurements.", "properties": {"density": {"bar": "met", "least_change_taken_as_resolved": "12%"}, "Young's modulus": {"bar": "missed, with an error in a change of 21% (23% among films), against a bar of 11% and 64% for predicting no change", "least_change_taken_as_resolved": "26%"}, "refractive index": {"bar": "missed, with an error in a change of 4.1% among films, against a bar of 3.5% and 19% for predicting no change", "least_change_taken_as_resolved": "7%"}, "dielectric constant κ": {"bar": "missed, with an error in a change of 37% (45% among films), against a bar of 15% and 90% for predicting no change", "least_change_taken_as_resolved": "57%"}, "mean bond length": {"bar": "missed, with an error in a change of 2.7% among films, against a bar of 2% and 22% for predicting no change", "least_change_taken_as_resolved": "4%"}, "mean coordination number": {"bar": "missed, with an error in a change of 13% (15% among films), against a bar of 10% and 69% for predicting no change", "least_change_taken_as_resolved": "17%"}}}, "atoms_in_the_cell": {"In": 34, "Mg": 3, "O": 60, "Si": 3}, "density_g_per_cm3": 6.237, "youngs_modulus_gpa": 110.718, "mean_coordination": 5.375, "mean_bond_length_angstrom": 2.117, "formation_energy_ev_per_atom": -1.942, "static_dielectric_constant": 15.406, "refractive_index": 2.098, "bulk_modulus_gpa": 89.592, "shear_modulus_gpa": 42.78, "electronic_dielectric_constant": 4.148, "hse06_gap_between_levels_at_gamma_ev": 2.155, "failures": [], "structure_from_the_learned_potential": {"cubic_cell_side_angstrom": 11.04, "positions_angstrom": {"In": [[8.023, 3.69, 0.273], [0.161, 10.427, 7.022], [6.149, 9.174, 0.425], [3.145, 3.298, 10.508], [3.226, 10.632, 9.28], [2.545, 7.916, 6.529], [7.946, 1.0, 6.486], [0.555, 8.705, 9.396], [8.957, 7.211, 9.73], [4.207, 0.373, 1.613], [6.238, 9.499, 7.408], [5.911, 6.157, 10.288], [3.47, 6.066, 1.307], [10.731, 2.348, 7.417], [7.268, 0.666, 2.407], [9.0, 6.209, 2.824], [8.972, 0.114, 9.888], [10.106, 0.62, 3.984], [7.581, 8.892, 4.354], [3.832, 4.265, 4.626], [7.776, 3.684, 4.929], [0.341, 6.057, 0.796], [0.372, 5.055, 4.773], [5.513, 3.503, 2.144], [5.208, 1.242, 5.103], [0.47, 8.2, 4.034], [5.817, 6.712, 6.185], [9.263, 9.06, 1.414], [4.236, 9.025, 3.821], [0.401, 5.543, 8.011], [1.579, 2.998, 2.088], [7.83, 4.422, 8.067], [2.06, 0.787, 4.898], [5.765, 1.491, 8.741]], "Mg": [[2.78, 2.497, 7.402], [6.131, 6.601, 2.529], [9.437, 7.446, 6.487]], "O": [[6.822, 2.27, 1.114], [6.933, 8.053, 9.819], [2.554, 7.94, 4.435], [7.831, 5.38, 10.036], [4.726, 10.614, 10.797], [7.302, 5.011, 1.983], [1.453, 1.161, 6.882], [6.921, 3.042, 9.399], [7.043, 5.118, 6.288], [0.551, 6.813, 6.026], [8.802, 10.331, 3.103], [8.807, 3.013, 6.843], [9.337, 6.027, 7.901], [0.812, 1.538, 3.378], [0.604, 10.159, 4.906], [0.782, 4.009, 6.606], [4.72, 4.619, 0.16], [9.416, 4.718, 4.232], [7.817, 10.532, 0.585], [1.961, 9.464, 7.98], [3.531, 2.387, 1.418], [9.776, 9.212, 10.376], [8.247, 1.777, 4.046], [3.107, 4.103, 8.481], [4.524, 5.344, 2.903], [6.177, 2.083, 6.713], [0.16, 6.7, 9.791], [6.741, 10.575, 5.45], [5.678, 9.9, 2.391], [0.313, 9.25, 2.028], [10.245, 4.163, 0.677], [9.902, 0.732, 6.04], [1.988, 4.733, 0.714], [5.099, 5.952, 8.41], [9.437, 7.831, 4.512], [7.68, 7.907, 2.408], [0.16, 6.335, 2.954], [5.763, 7.605, 4.223], [9.516, 6.985, 0.846], [5.162, 7.297, 0.884], [1.096, 2.31, 0.12], [1.754, 9.82, 10.769], [10.574, 0.605, 8.678], [4.796, 10.843, 7.947], [5.348, 1.356, 3.035], [9.419, 2.016, 10.783], [10.928, 3.629, 9.168], [7.484, 8.092, 6.502], [3.786, 10.753, 4.831], [5.785, 3.516, 4.283], [2.88, 9.874, 2.161], [3.434, 2.4, 5.531], [2.025, 7.55, 1.031], [4.594, 8.286, 6.741], [1.955, 4.227, 3.707], [10.282, 8.72, 7.722], [2.413, 6.555, 8.18], [3.543, 1.707, 9.19], [7.491, 0.05, 8.389], [3.836, 5.538, 6.25]], "Si": [[1.752, 9.157, 1.241], [10.738, 2.978, 10.659], [3.634, 5.505, 7.894]]}}, "structure_relaxed_by_dft": {"cubic_cell_side_angstrom": 11.016, "positions_angstrom": {"In": [[7.992, 3.678, 0.272], [0.16, 10.399, 7.009], [6.133, 9.169, 0.405], [3.132, 3.303, 10.477], [3.22, 10.623, 9.24], [2.559, 7.918, 6.505], [7.923, 0.987, 6.494], [0.574, 8.682, 9.382], [8.945, 7.209, 9.679], [4.198, 0.397, 1.604], [6.269, 9.409, 7.525], [5.897, 6.155, 10.249], [3.46, 6.068, 1.286], [10.707, 2.342, 7.397], [7.24, 0.659, 2.415], [8.976, 6.186, 2.807], [8.97, 0.109, 9.882], [10.084, 0.61, 3.971], [7.56, 8.873, 4.362], [3.825, 4.251, 4.61], [7.759, 3.665, 4.909], [0.334, 6.05, 0.787], [0.374, 5.048, 4.758], [5.488, 3.497, 2.142], [5.193, 1.189, 5.135], [0.476, 8.18, 4.023], [5.808, 6.69, 6.165], [9.239, 9.033, 1.422], [4.231, 9.013, 3.796], [0.409, 5.528, 7.994], [1.558, 3.001, 2.077], [7.814, 4.414, 8.049], [2.055, 0.787, 4.876], [5.764, 1.477, 8.756]], "Mg": [[2.784, 2.487, 7.375], [6.107, 6.585, 2.521], [9.431, 7.419, 6.463]], "O": [[6.785, 2.249, 1.11], [6.879, 8.089, 9.696], [2.564, 7.912, 4.411], [7.814, 5.397, 10.017], [4.721, 10.619, 10.761], [7.275, 4.995, 1.967], [1.45, 1.158, 6.866], [6.929, 3.037, 9.392], [7.034, 5.099, 6.266], [0.553, 6.809, 6.008], [8.779, 10.296, 3.106], [8.786, 3.0, 6.827], [9.322, 6.004, 7.872], [0.804, 1.535, 3.356], [0.608, 10.131, 4.891], [0.772, 4.0, 6.582], [4.708, 4.622, 0.144], [9.397, 4.702, 4.215], [7.8, 10.507, 0.587], [1.962, 9.449, 7.956], [3.522, 2.405, 1.418], [9.768, 9.186, 10.361], [8.237, 1.772, 4.021], [3.05, 4.105, 8.458], [4.494, 5.355, 2.889], [6.154, 2.086, 6.725], [0.169, 6.68, 9.766], [6.729, 10.537, 5.469], [5.666, 9.884, 2.376], [0.307, 9.244, 2.021], [10.228, 4.149, 0.692], [9.874, 0.713, 6.023], [1.98, 4.732, 0.701], [5.097, 5.894, 8.38], [9.419, 7.81, 4.493], [7.65, 7.881, 2.402], [0.169, 6.322, 2.939], [5.745, 7.586, 4.214], [9.48, 6.968, 0.831], [5.158, 7.302, 0.861], [1.1, 2.296, 0.114], [1.756, 9.828, 10.74], [10.562, 0.606, 8.668], [4.813, 10.801, 7.936], [5.318, 1.352, 3.063], [9.394, 2.004, 10.784], [10.884, 3.622, 9.15], [7.486, 8.054, 6.498], [3.76, 10.694, 4.866], [5.779, 3.538, 4.266], [2.871, 9.875, 2.161], [3.431, 2.384, 5.511], [2.019, 7.555, 1.006], [4.604, 8.251, 6.78], [1.946, 4.2, 3.704], [10.254, 8.69, 7.723], [2.413, 6.567, 8.17], [3.544, 1.715, 9.162], [7.492, 0.045, 8.396], [3.806, 5.532, 6.228]], "Si": [[1.746, 9.162, 1.233], [10.712, 2.965, 10.64], [3.614, 5.497, 7.871]]}}, "run_times": ["r²SCAN response to a field in our DFT code, 4 runs (100 to 101 atoms): 28 to 32 s each on one H100."]}